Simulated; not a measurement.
{"property": "core-level binding energies and their shifts (XPS)", "surface": "bare Rh(111)", "species": "H (hydrogen atom), adsorbed whole. It is bonded to 3 Rh of the surface, in a hollow with no atom of the next layer beneath it.", "structure_from": "r²SCAN+rVV10 in our DFT code relaxed it, after a search with a learned potential. It's the lowest structure found in which the adsorbate stays whole, and its reactions, which may lead lower, weren't searched for. In that functional it lies at -2.95 eV from the clean slab and the free adsorbate.", "series": ["Core levels after adsorption of single atoms on bare Rh(111), changing the element", "Core levels after adsorption of H on the close-packed faces of bare metals, changing the metal"], "slab": "The slab was cut from the bulk crystal, with 4 atomic layers. The lowest 2 are held at the bulk's places. Here its cell has 64 Rh and H in all, on 0.99 nm², which makes 1.01 of the added species per nm².", "definition": "A binding energy is the energy that takes one electron out of that atom's core shell, with the other electrons relaxed and the nuclei held, as in the main line of an X-ray photoelectron spectrum (XPS). It counts from the Fermi level. For a shift from a gas, the clean face's work function is added. A shift is this line less the other, so that a positive one is a higher binding energy. Its initial-state part is the change in the depth of the shell's Kohn–Sham level without a hole, and its final-state part is the rest, which is negative where the hole is better screened. Satellites, multiplets and vibrations are left out.", "method": "Plane-wave PAW DFT in VASP 6.6.1, in r²SCAN, RPBE and PBEsol, all on that one structure, with a cutoff of 450 eV, real-space projectors, Gaussian smearing of 0.15 eV, a Γ-centred 3×3 mesh, and the Coulomb kernel cut off across the vacuum. The PAW files are Rh and H. Each energy is the difference of two self-consistent total energies, with and without the hole (ΔSCF). The hole is spherical and has no spin, and the rest of the core is frozen. The runs have no spin. The electron goes to the Fermi level. Our own classical correction, for a charge and its mirror image with the calculated dipole, takes out the repulsion of the hole's periodic images. Charges are Bader's, from critic2, and count the hole's own. They're only a rough guide to a shift, since a hole makes its atom's basin swell, and the border between two atoms of one element moves easily. So a species' gain of Bader electrons overstates what the hole draws from the slab, most of all where its atom is bonded to the surface. A bond here is a distance within about 0.4 Å of the sum of two covalent radii.", "scale": "The calculation gives only differences, so each functional is made to match one measured line of each element, which no shift depends on: Rh 3d5/2 at 307.2 eV from the Fermi level in rhodium (as given by the X-Ray Data Booklet).", "known_errors": "Our lab check was on faces of metals, clean and with atoms or small molecules. r²SCAN missed 19 measured shifts of the substrate's own top atoms by 0.07 eV on average, or 20% of their mean size (RPBE by 0.06 eV and PBEsol by 0.06 eV), and by 0.1 at most, and had the right sign in 15 of the 15 of 0.2 eV or more. It missed 34 binding energies by 0.20 eV on average, or 0.05% (RPBE by 0.26 eV and PBEsol by 0.27 eV), and by 0.7 at most. In a change of those from one species or surface to another it missed by 0.29 eV, or 23% of the changes' mean size. That met our own marks. No all-electron calculation has tested the frozen core of Rh. In tests on Al, Cu or Ru, a line moved by 0.02 eV on average and 0.07 at most with the holes twice as far apart, at the same coverage (6 holes, in PBEsol); by 0.01 eV on average and 0.02 at most with a finer k-mesh (6 holes, in PBEsol); by 0.04 eV on average and 0.14 at most with a cutoff of 600 eV and exact projectors (6 holes, in r²SCAN). At the top of a tall species the holes' distance moved one by 0.11 eV. No thicker slab of a metal was tested. No shift of a surface species from a free molecule was checked against measurements, and such a one also has the error of the face's vacuum level. The lines are for this coverage, and include the field of the species in the other cells. In three PBEsol tests outside metals, a quarter of the coverage moved a line by 0.14 to 0.37 eV, or 14 to 27% of the species' change to the vacuum level. A line also depends on its structure: bonds 0.02 Å shorter moved one molecule's Hf 4f by 0.22 eV.", "substrate": {"about": "Its own lines are of a hole in a supercell of 64 atoms of the bulk crystal, at the slab's calculated lattice. The scales' crystals have lattices of their own, so even a pure metal's line can differ a little from the one that sets its scale.", "binding_energy_eV": {"Rh 3d5/2": {"r²SCAN": 307.22, "RPBE": 307.22, "PBEsol": 307.22}}, "clean_face's_work_function_eV": {"r²SCAN": 5.14, "RPBE": 4.97, "PBEsol": 5.29}, "work_function_with_the_species_in_r²SCAN_eV": 5.16}, "lines": [{"line": "Rh 3d5/2", "atom": "Rh1", "which_is": "surface Rh bonded to H and 9 Rh", "atoms_like_it_with_itself": 3, "bond_lengths_ang": {"H": [1.83], "Rh": "2.65 to 2.74"}, "height_over_the_clean_face's_outermost_heavy_atom_ang": 0.0, "binding_energy_eV": {"r²SCAN": 306.81, "RPBE": 306.8, "PBEsol": 306.79}, "shifts": [{"from": "the substrate's own line", "eV": {"r²SCAN": -0.41, "RPBE": -0.42, "PBEsol": -0.43}, "initial-state_part_in_r²SCAN_eV": -0.46, "final-state_part_in_r²SCAN_eV": 0.05}], "in_r²SCAN": {"bader_charge_without_and_with_the_hole_e": [0.0, -0.12], "correction_for_the_hole's_images_already_included_eV": 0.0}}], "agreement_of_the_functionals": {"shifts_whose_sign_they_agree_on": 1, "shifts_whose_sign_they_disagree_on": 0, "their_mean_span": "0.01 eV, or 3% of the shifts' mean size"}, "clean_face's_top_atoms'_binding_energies_in_r²SCAN_eV": ["Rh bonded to 9 Rh, 0.0 Å deep: 306.79", "Rh bonded to 12 Rh, 2.2 Å deep: 307.41"], "structure": {"about": "In Å, with z along the outward normal. The atoms with lines are numbered, and the rest of the species and the slab's nearest atoms follow.", "cell_ang": [[10.714, 0.0, 0.0], [-5.357, 9.279, 0.0], [0.0, 0.0, 18.0]], "atoms": ["Rh1 0.00 0.00 0.00", "H 1.36 -0.78 0.95", "Rh -1.30 0.75 -2.19", "Rh -2.65 -0.02 -0.03", "Rh -1.31 2.31 -0.03", "Rh 0.04 -1.56 -2.18", "Rh 1.37 0.75 -2.18", "Rh -1.32 -2.35 -0.03", "Rh 1.37 2.32 -0.03", "Rh 1.37 -2.37 -0.01", "Rh 2.74 -0.01 -0.01"]}, "run_times": ["the ground state of a slab in VASP, in PBEsol and then RPBE and then r²SCAN (65 atoms): 1,536 s on 16 vCPUs (AMD EPYC).", "a core hole of a slab in VASP, in PBEsol and then RPBE and then r²SCAN (65 atoms): 2,535 s on 16 vCPUs (AMD EPYC)."]}